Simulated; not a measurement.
{"formula": "Ca2Ir4GaSi3", "space_group": "P-4m2", "property": "relaxed structure and formation energy", "method": {"name": "r²SCAN", "program": "our DFT code", "known_error": "On alloys and other crystals with few anions or none in our tests, it missed measured formation enthalpies by 0.05 eV per atom and volumes by 1.5% on average. Its competing phases and elements may have used any of our builds. Put on one zero, their energies agreed within 0.13 meV per atom in nine of ten, but about one magnetic run in fifty ended in another state."}, "notes": ["A learned potential took the relaxation's first steps, and DFT finished it. No distortion of lower symmetry was looked for, except any that an order of spins or orbitals brings, so the crystal may be unstable against one.", "The values with spin–orbit coupling rest on a further run, with no atom moved. All the others leave it out. In our tests on six compounds, our DFT code and VASP differed by 0.01 eV per atom on average in the coupling's effect on the formation energy.", "The hull is built from a list of measured and predicted phases of these elements, in the same method. Most of those were relaxed by a learned potential and then loosely by DFT, which in a few left the potential's cell as it was.", "In our tests the cohesive energies of 22 transition metals missed by 0.4 eV per atom on average, and a compound carries its elements' errors in proportion.", "The states at the Fermi level are averaged over about 0.1 eV.", "A label such as Ir1 counts that element's sites, in the structure's order.", "The formation energy is relative to fcc Ca, fcc Ir, α-Ga and diamond Si.", "Our list of phases has no other structure of this formula, so none was compared."], "structure": {"cell": {"a": 4.126, "c": 9.973}, "sites": [["Ca", "2g", 0, 0.5, 0.249], ["Ir", "1a", 0, 0, 0], ["Ir", "1b", 0.5, 0.5, 0], ["Ir", "2g", 0, 0.5, 0.6354], ["Ga", "1c", 0.5, 0.5, 0.5], ["Si", "1d", 0, 0, 0.5], ["Si", "2g", 0, 0.5, 0.8754]], "relaxed_in": "r²SCAN", "before_relaxation": {"source": "a calculated one from the Alexandria database", "space_group": "P-4m2", "cell": {"a": 4.158, "c": 10.045}, "sites": [["Ca", "2g", 0, 0.5, 0.2484], ["Ir", "1a", 0, 0, 0], ["Ir", "1b", 0.5, 0.5, 0], ["Ir", "2g", 0, 0.5, 0.6358], ["Ga", "1c", 0.5, 0.5, 0.5], ["Si", "1d", 0, 0, 0.5], ["Si", "2g", 0, 0.5, 0.8752]]}}, "values": {"formation_energy_eV_per_atom": -0.926, "energy_above_hull_meV_per_atom": 35, "cohesive_energy_eV_per_atom": 5.88, "band_gap_eV": 0.0, "states_at_fermi_level_per_eV_per_atom": 0.37, "unenhanced_sommerfeld_coefficient_mJ_per_K2_per_mol_of_atoms": 0.88, "density_g_per_cm3": 9.81, "volume_Å3_per_atom": 16.97, "magnetic_order": "none", "formation_energy_with_spin_orbit_eV_per_atom": -0.906, "band_gap_with_spin_orbit_eV": 0.0, "states_at_fermi_level_with_spin_orbit_per_eV_per_atom": 0.39, "dimensions_of_bonding": 3, "is_polar": false, "nearest_neighbours_Å": {"Ir–Si": 2.39, "Ir–Ga": 2.47, "Ca–Ir": 3.14}, "neighbours": {"Ca": "8 Ir (4 at 3.14 and 4 at 3.23 Å), 6 Si (4 at 3.17 and 2 at 3.24 Å) and 2 Ga at 3.24 Å [1 more Si at 3.73 Å]", "Ir1 and Ir2": "4 Si at 2.41 Å, 4 Ir at 2.92 Å and 4 Ca at 3.23 Å", "Ir3": "3 Si (1 at 2.39 and 2 at 2.47 Å), 2 Ga at 2.47 Å and 4 Ca at 3.14 Å", "Ga": "4 Ir at 2.47 Å, 4 Si at 2.92 Å and 4 Ca at 3.24 Å [distorted cuboctahedron]", "Si1": "4 Ir at 2.47 Å, 4 Ga at 2.92 Å and 4 Ca at 3.24 Å [distorted cuboctahedron]", "Si2": "5 Ir (1 at 2.39 and 4 at 2.41 Å) and 4 Ca at 3.17 Å [1 more Ca at 3.73 Å]"}, "shortest_distances_of_other_pairs_Å": {"Si–Si": 3.83}, "lowest_mixture_of_other_formulas": [{"formula": "CaIr2Si2", "space_group": "I4/mmm", "share_of_atoms": 0.5, "formation_energy_eV_per_atom": -1.022, "structure_is_by_analogy": true}, {"formula": "CaIr2GaSi", "space_group": "P4/nmm", "share_of_atoms": 0.5, "formation_energy_eV_per_atom": -0.9, "structure_is_from": "OQMD"}], "energy_above_that_mixture_meV_per_atom": 35}, "notes_on_the_results": {"notes": ["No lower state came from starting with parallel or opposed spins."]}, "run_times": {"relaxation_and_ground_state": ["The learned potential PET-MAD, first guess at the structure, which DFT may not use (10 atoms): 12 s on 4 vCPUs (AMD EPYC).", "Our DFT code, r²SCAN single point, 10 runs: from 11 s (10 atoms, 216 k-points, light settings) to 47 s (20 atoms, 98 k-points, spin-polarised, light settings) on 4 vCPUs (AMD EPYC), summing to 4.2 min.", "Our DFT code, r²SCAN single point, 2 runs (20 atoms, 108 k-points, spin-polarised, light settings): 24 to 26 s each on 16 vCPUs (AMD EPYC).", "Our DFT code, r²SCAN relaxation (10 atoms, 256 k-points, 5 steps): 14 s on 16 vCPUs (AMD EPYC).", "Our DFT code, r²SCAN single point with band energies (10 atoms, 256 k-points, bands at 144 k-points): 14 s on 16 vCPUs (AMD EPYC).", "Our DFT code, r²SCAN single point with density of states (10 atoms, 147 k-points, 1,176-point k-mesh for the density of states): 19 s on 4 vCPUs (AMD EPYC).", "Our DFT code, r²SCAN+SOC single point with density of states (10 atoms, 147 k-points, 1,176-point k-mesh for the density of states): 35 s on 16 vCPUs (AMD EPYC).", "Together these used 49 vCPU-minutes."]}}